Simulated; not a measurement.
{"formula": "K4Zn3PdF12", "space_group": "Im-3m", "property": "band gap", "method": {"name": "HSE06, without phonons or spin–orbit coupling", "program": "dft", "known_error": "In our one test on a magnet of a 4d or 5d metal HSE06's gap was about 2 eV wider than the measured one, and in 44 magnetic insulators of 3d metals it missed by 0.7 eV on average."}, "notes": ["Excitations within a partly filled d shell can absorb light far below this gap.", "The remaining notes are on the crystal's structure and ground state.", "r²SCAN can choose the wrong magnetic order, or give one to a crystal that really has none."], "structure": {"cell": {"a": 8.215}, "sites": [["K", "8c", 0.25, 0.25, 0.25], ["Zn", "6b", 0, 0.5, 0.5], ["Pd", "2a", 0, 0, 0], ["F", "12d", 0.25, 0, 0.5], ["F", "12e", 0.2605, 0, 0]], "relaxed_in": "r²SCAN", "starting_structure": "a calculated one from the Alexandria database"}, "values": {"band_gap_eV": 3.91, "gap_type": null, "least_direct_gap_eV": null}, "ground_state": {"method": "r²SCAN", "program": "dft", "energy_above_hull_meV_per_atom": 13, "band_gap_eV": 2.13, "magnetic_order": "antiferromagnetic"}, "notes_on_the_results": {"notes": ["Whether the gap is direct is left open, since the calculated cell, of 40 atoms, is nearly 8 copies of a smaller one, whose bands it folds together.", "The remaining notes are on the crystal's structure and ground state.", "The spins lie 7.1 Å or more apart and hardly couple, so they would be paramagnetic at all but the lowest temperatures."]}, "run_times": {"this_property": ["HSE06 single point with band energies (40 atoms, 16 k-points, bands at 7 k-points, spin-polarised): 45 s on 32 vCPUs (AMD EPYC)."]}}